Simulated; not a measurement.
{"formula": "NiCr2O4", "space_group": "I4_1/amd", "property": "electric field gradients and quadrupole couplings", "method": {"name": "r²SCAN+U (U = 2.4 eV on Ni and 1 eV on Cr)", "program": "our DFT code", "known_error": "In our tests on 74 crystals, none a known magnet or with a U, 83 quadrupole couplings lay typically 10% from the measured ones, but small ones can be far off, and in four salts with nearly degenerate d orbitals Fe's Mössbauer splittings were mostly 1.6 to 3 times too large."}, "notes": ["The gradients are for atoms at rest. Vzz is the tensor's principal value of largest size. A coupling is the size of eQVzz/h, for the isotope's tabulated quadrupole moment Q (Stone, IAEA, INDC(NDS)-0833, 2021).", "The gradient at Ni is less sure than the known error says. In our repeats of gradients over 0.3 × 10²¹ V/m² that passed our other checks, our DFT code's and VASP's sizes differed by over a quarter at 17 of 48 sites of Ni and 12 of 44 of Ir, against 4% of all others.", "The remaining notes are on the crystal's structure and ground state.", "In our tests on oxides, the gap in r²SCAN with a U missed measured ones by 0.5 eV on average, and was about as often too wide as too narrow.", "r²SCAN+U can choose the wrong magnetic order, or give one to a crystal that really has none."], "caution": "The crystal's structure or ground state is in some doubt; see the notes after the results.", "structure": {"origin_choice": 2, "cell": {"a": 5.96, "c": 8.137}, "sites": [["Ni", "4a", 0, 0.75, 0.125], ["Cr", "8d", 0, 0, 0.5], ["O", "16h", 0, 0.0276, 0.2561]], "relaxed_in": "r²SCAN+U (U = 2.4 eV on Ni and 1 eV on Cr)", "starting_structure": "a measured one from the Crystallography Open Database"}, "values": {"sites": {"Ni": {"Vzz_1e21_V_per_m2": 5.74, "asymmetry": 0.76, "isotope": "61Ni", "quadrupole_coupling_size_MHz": 22.5, "highest_NQR_line_MHz": 12.3}, "Cr": {"Vzz_1e21_V_per_m2": -1.61, "asymmetry": 0.31, "isotope": "53Cr", "quadrupole_coupling_size_MHz": 5.85, "highest_NQR_line_MHz": 2.97}, "O": {"Vzz_1e21_V_per_m2": 2.17, "asymmetry": 0.31, "isotope": "17O", "quadrupole_coupling_size_MHz": 1.34, "highest_NQR_line_MHz": 0.395}}}, "ground_state": {"method": "r²SCAN+U", "program": "our DFT code", "energy_above_hull_meV_per_atom": 23, "magnetic_order": "ferrimagnetic", "kind_of_order_is_decided_in_this_method": false}, "notes_on_the_results": {"notes": ["By Löwdin's projections, O's p orbital along the axis of Vzz holds 1.69 electrons, and the two across it 1.71 each on average. These counts move charge from anions to cations, so they compare only between sites with like neighbours, and to about 0.03 electron. In our tests an imbalance of under 0.2 electron followed the gradient poorly.", "The gradients are those of the magnetic state, whose order, uneven filling of the orbitals or slight distortion can give a site a gradient or an asymmetry that the structure's symmetry forbids. Where it makes a site's atoms differ, the largest is given. Vzz runs from +1.35 to +2.17 at O and from −1.61 to −1.01 at Cr. An NQR line leaves out the hyperfine field of that order, which would split it.", "The remaining notes are on the crystal's structure and ground state.", "The magnetic order is undecided, since the states that were compared may fill their orbitals differently.", "In rougher runs, whose k-points may differ, another magnetic order has nearly the lowest one's energy, and a gap in r²SCAN+U that is about 0.4 eV wider.", "In its magnetic order, a distortion strains the crystal by up to 1.9% and shifts atoms by up to 0.07 Å, which is averaged out in the structure that is given."]}, "run_times": {"this_property": ["Our DFT code, r²SCAN+U single point with electric field gradients (14 atoms, 288 k-points, spin-polarised): 36 s on 16 vCPUs (AMD EPYC).", "Our DFT code, r²SCAN+U single point (14 atoms, 288 k-points, spin-polarised): 31 s on 16 vCPUs (AMD EPYC).", "Together these used 18 vCPU-minutes."]}}